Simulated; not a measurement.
{"series": "Br on O in In₂O₃", "what_changes": "the dopant's concentration, and with it the shape of its ordered array", "about": "These values are gathered from the members' own records, and the series may have further members that aren't given here. A pair of members is compared in the methods that have both. The methods disagree on it if two put it in opposite orders, each by more than any stated margin, and it's otherwise too close to tell if one is within that margin. Signs are counted likewise. A percentage is null where the mean size is within the margin. Agreement between methods doesn't show that they're right.", "quantities": [{"quantity": "free electrons for each dopant, with holes negative", "methods_and_checks": ["Plane-wave PAW calculations in VASP 6.6.1 (our patched build) of ordered supercells with the undoped lattice, on r²SCAN's structures (with rVV10 in a layered host), with no spin–orbit coupling. Our own script unfolds their bands onto the host's."], "members": [{"member": "1.04% of the O sites (4.8×10²⁰ cm⁻³)", "r²SCAN": 1.0, "TASK": 1.0, "LAK": 1.0}, {"member": "2.08% of the O sites (9.5×10²⁰ cm⁻³)", "HSE06": 1.0, "r²SCAN": 1.0, "TASK": 1.0, "LAK": 1.0}, {"member": "4.17% of the O sites (1.9×10²¹ cm⁻³)", "HSE06": 1.0, "r²SCAN": 1.0, "TASK": 1.0, "LAK": 1.0}], "agreement": {"margin": 0.15, "all methods": {"on_each_member's_sign": {"agree": 3, "disagree": 0}, "on_each_pair's_order": {"agree": 0, "disagree": 0, "too_close_to_tell": 3}}, "TASK against r²SCAN": {"on_each_member's_sign": {"agree": 3, "disagree": 0}, "on_each_pair's_order": {"agree": 0, "disagree": 0, "too_close_to_tell": 3}, "mean_difference": 0.0, "mean_absolute_difference_as_percent_of_the_mean_size": 0.0, "mean_absolute_difference_in_changes_between_members_as_percent_of_their_mean_size": null}, "LAK against r²SCAN": {"on_each_member's_sign": {"agree": 3, "disagree": 0}, "on_each_pair's_order": {"agree": 0, "disagree": 0, "too_close_to_tell": 3}, "mean_difference": 0.0, "mean_absolute_difference_as_percent_of_the_mean_size": 0.0, "mean_absolute_difference_in_changes_between_members_as_percent_of_their_mean_size": null}, "HSE06 against r²SCAN": {"on_each_member's_sign": {"agree": 2, "disagree": 0}, "on_each_pair's_order": {"agree": 0, "disagree": 0, "too_close_to_tell": 1}, "mean_difference": 0.0, "mean_absolute_difference_as_percent_of_the_mean_size": 0.0, "mean_absolute_difference_in_changes_between_members_as_percent_of_their_mean_size": null}}}, {"quantity": "the change in the gap between the host's band edges, at the undoped lattice, in eV", "methods_and_checks": ["Plane-wave PAW calculations in VASP 6.6.1 (our patched build) of ordered supercells with the undoped lattice, on r²SCAN's structures (with rVV10 in a layered host), with no spin–orbit coupling. Our own script unfolds their bands onto the host's. None of these functionals has the carriers' dynamical screening, which narrows a real doped crystal's gap, and only the hybrid has part of their exchange. The gap's narrowing by carriers missed our check: for Si in β-Ga₂O₃ and Zn in GaAs, HSE06 gave only about 12% of that inferred from measurements, and the meta-GGAs about 5%. For 11 isovalent dopants in tetrahedral hosts and In₂O₃, HSE06's change of gap, with the lattice free, always had the measured sign, and a median error of 0.02 eV, or 18% (15 to 34% in the meta-GGAs). It missed our check on the differences between one host's dopants. The array's shape matters. For 147 dopants in two shapes of cell, scaled to one concentration, r²SCAN's change of gap differed by a median of 0.012 eV (28% of it), and for one in ten by over 0.04 eV, or more than its own size. The edges are the host's own, at 0.19 of the way from Γ to H and at Γ, and each is the mean of any states that the dopant splits, at one k-point of the cell. Its own states, a split-off one or another valley may lie further into the gap."], "members": [{"member": "1.04% of the O sites (4.8×10²⁰ cm⁻³)", "r²SCAN": 0.005, "TASK": -0.02, "LAK": 0.014}, {"member": "2.08% of the O sites (9.5×10²⁰ cm⁻³)", "HSE06": -0.076, "r²SCAN": 0.016, "TASK": -0.033, "LAK": 0.036}, {"member": "4.17% of the O sites (1.9×10²¹ cm⁻³)", "HSE06": -0.142, "r²SCAN": 0.03, "TASK": -0.057, "LAK": 0.067}], "agreement": {"margin": 0.01, "all methods": {"on_each_member's_sign": {"agree": 0, "disagree": 3}, "on_each_pair's_order": {"agree": 0, "disagree": 3}}, "TASK against r²SCAN": {"on_each_member's_sign": {"agree": 0, "disagree": 2, "too_close_to_tell": 1}, "on_each_pair's_order": {"agree": 0, "disagree": 3}, "mean_difference": -0.0537, "mean_absolute_difference_as_percent_of_the_mean_size": 315.7, "mean_absolute_difference_in_changes_between_members_as_percent_of_their_mean_size": 248.0}, "LAK against r²SCAN": {"on_each_member's_sign": {"agree": 2, "disagree": 0, "too_close_to_tell": 1}, "on_each_pair's_order": {"agree": 3, "disagree": 0}, "mean_difference": 0.022, "mean_absolute_difference_as_percent_of_the_mean_size": 129.4, "mean_absolute_difference_in_changes_between_members_as_percent_of_their_mean_size": 112.0}, "HSE06 against r²SCAN": {"on_each_member's_sign": {"agree": 0, "disagree": 2}, "on_each_pair's_order": {"agree": 0, "disagree": 1}, "mean_difference": -0.132, "mean_absolute_difference_as_percent_of_the_mean_size": 573.9, "mean_absolute_difference_in_changes_between_members_as_percent_of_their_mean_size": 571.4}}}, {"quantity": "the change in the gap once the lattice is free, in eV", "methods_and_checks": ["Plane-wave PAW calculations in VASP 6.6.1 (our patched build) of ordered supercells with the undoped lattice, on r²SCAN's structures (with rVV10 in a layered host), with no spin–orbit coupling. Our own script unfolds their bands onto the host's. None of these functionals has the carriers' dynamical screening, which narrows a real doped crystal's gap, and only the hybrid has part of their exchange. The gap's narrowing by carriers missed our check: for Si in β-Ga₂O₃ and Zn in GaAs, HSE06 gave only about 12% of that inferred from measurements, and the meta-GGAs about 5%. For 11 isovalent dopants in tetrahedral hosts and In₂O₃, HSE06's change of gap, with the lattice free, always had the measured sign, and a median error of 0.02 eV, or 18% (15 to 34% in the meta-GGAs). It missed our check on the differences between one host's dopants. The array's shape matters. For 147 dopants in two shapes of cell, scaled to one concentration, r²SCAN's change of gap differed by a median of 0.012 eV (28% of it), and for one in ten by over 0.04 eV, or more than its own size. The edges are the host's own, at 0.19 of the way from Γ to H and at Γ, and each is the mean of any states that the dopant splits, at one k-point of the cell. Its own states, a split-off one or another valley may lie further into the gap. To that is added the undoped host's change of gap, in r²SCAN, under the strain that would free the doped cell."], "members": [{"member": "1.04% of the O sites (4.8×10²⁰ cm⁻³)", "r²SCAN": -0.053, "TASK": -0.078, "LAK": -0.044}, {"member": "2.08% of the O sites (9.5×10²⁰ cm⁻³)", "HSE06": -0.192, "r²SCAN": -0.1, "TASK": -0.149, "LAK": -0.08}, {"member": "4.17% of the O sites (1.9×10²¹ cm⁻³)", "HSE06": -0.376, "r²SCAN": -0.204, "TASK": -0.291, "LAK": -0.167}], "agreement": {"margin": 0.01, "all methods": {"on_each_member's_sign": {"agree": 3, "disagree": 0}, "on_each_pair's_order": {"agree": 3, "disagree": 0}}, "TASK against r²SCAN": {"on_each_member's_sign": {"agree": 3, "disagree": 0}, "on_each_pair's_order": {"agree": 3, "disagree": 0}, "mean_difference": -0.0537, "mean_absolute_difference_as_percent_of_the_mean_size": 45.1, "mean_absolute_difference_in_changes_between_members_as_percent_of_their_mean_size": 41.1}, "LAK against r²SCAN": {"on_each_member's_sign": {"agree": 3, "disagree": 0}, "on_each_pair's_order": {"agree": 3, "disagree": 0}, "mean_difference": 0.022, "mean_absolute_difference_as_percent_of_the_mean_size": 18.5, "mean_absolute_difference_in_changes_between_members_as_percent_of_their_mean_size": 18.5}, "HSE06 against r²SCAN": {"on_each_member's_sign": {"agree": 2, "disagree": 0}, "on_each_pair's_order": {"agree": 1, "disagree": 0}, "mean_difference": -0.132, "mean_absolute_difference_as_percent_of_the_mean_size": 86.8, "mean_absolute_difference_in_changes_between_members_as_percent_of_their_mean_size": 76.9}}}, {"quantity": "the Fermi level's depth into the conduction band, in eV", "methods_and_checks": ["Plane-wave PAW calculations in VASP 6.6.1 (our patched build) of ordered supercells with the undoped lattice, on r²SCAN's structures (with rVV10 in a layered host), with no spin–orbit coupling. Our own script unfolds their bands onto the host's. The rise of the absorption edge, or of the Fermi level over the valence edge, missed our check: for 10 donors in oxides and GaN, HSE06's was always above the measured one, by a median of 0.24 eV, or 82%, and the meta-GGAs' by 0.23 to 0.29 eV. It had the right order in 39 of the 41 pairs of one lab's samples that differ by over 0.05 eV. Between two shapes of cell, for 120 donors and acceptors in r²SCAN, the dopant's effect on the Fermi level differed by a median of 0.006 eV (2% of its depth), and for one in ten by over 0.04 eV (9%). Its effect on the mass differed by under 4% of the mass for nine in ten."], "members": [{"member": "1.04% of the O sites (4.8×10²⁰ cm⁻³)", "r²SCAN": 0.843, "TASK": 0.759, "LAK": 0.81}, {"member": "2.08% of the O sites (9.5×10²⁰ cm⁻³)", "HSE06": 1.219, "r²SCAN": 1.2, "TASK": 1.109, "LAK": 1.161}, {"member": "4.17% of the O sites (1.9×10²¹ cm⁻³)", "HSE06": 1.76, "r²SCAN": 1.68, "TASK": 1.594, "LAK": 1.635}], "agreement": {"margin": 0.03, "all methods": {"on_each_member's_sign": {"agree": 3, "disagree": 0}, "on_each_pair's_order": {"agree": 3, "disagree": 0}}, "TASK against r²SCAN": {"on_each_member's_sign": {"agree": 3, "disagree": 0}, "on_each_pair's_order": {"agree": 3, "disagree": 0}, "mean_difference": -0.087, "mean_absolute_difference_as_percent_of_the_mean_size": 7.0, "mean_absolute_difference_in_changes_between_members_as_percent_of_their_mean_size": 0.8}, "LAK against r²SCAN": {"on_each_member's_sign": {"agree": 3, "disagree": 0}, "on_each_pair's_order": {"agree": 3, "disagree": 0}, "mean_difference": -0.039, "mean_absolute_difference_as_percent_of_the_mean_size": 3.1, "mean_absolute_difference_in_changes_between_members_as_percent_of_their_mean_size": 1.4}, "HSE06 against r²SCAN": {"on_each_member's_sign": {"agree": 2, "disagree": 0}, "on_each_pair's_order": {"agree": 1, "disagree": 0}, "mean_difference": 0.0495, "mean_absolute_difference_as_percent_of_the_mean_size": 3.4, "mean_absolute_difference_in_changes_between_members_as_percent_of_their_mean_size": 12.7}}}, {"quantity": "the electrons' optical mass, in free electron masses", "methods_and_checks": ["Plane-wave PAW calculations in VASP 6.6.1 (our patched build) of ordered supercells with the undoped lattice, on r²SCAN's structures (with rVV10 in a layered host), with no spin–orbit coupling. Our own script unfolds their bands onto the host's. The masses missed our check against measured plasma energies: for 10 pairs of host and dopant, HSE06's median error was 32%, and the meta-GGAs' 19 to 34%. In HSE06, Mo in In₂O₃ got no mass, and counts as a miss. P in Ge was within 1%, Sn in In₂O₃ about 10% too light, C in GaAs 45% too heavy, and Nb in SrTiO₃ 65% too light. Two labs' masses for Al in ZnO themselves differ by a factor of 1.8. Between two shapes of cell, for 120 donors and acceptors in r²SCAN, the dopant's effect on the Fermi level differed by a median of 0.006 eV (2% of its depth), and for one in ten by over 0.04 eV (9%). Its effect on the mass differed by under 4% of the mass for nine in ten."], "members": [{"member": "1.04% of the O sites (4.8×10²⁰ cm⁻³)", "r²SCAN": 0.329, "TASK": 0.345, "LAK": 0.335}, {"member": "2.08% of the O sites (9.5×10²⁰ cm⁻³)", "HSE06": 0.37, "r²SCAN": 0.391, "TASK": 0.397, "LAK": 0.394}, {"member": "4.17% of the O sites (1.9×10²¹ cm⁻³)", "HSE06": 0.431, "r²SCAN": 0.467, "TASK": 0.464, "LAK": 0.467}], "agreement": {"margin": 0.03, "all methods": {"on_each_member's_sign": {"agree": 3, "disagree": 0}, "on_each_pair's_order": {"agree": 3, "disagree": 0}}, "TASK against r²SCAN": {"on_each_member's_sign": {"agree": 3, "disagree": 0}, "on_each_pair's_order": {"agree": 3, "disagree": 0}, "mean_difference": 0.00633, "mean_absolute_difference_as_percent_of_the_mean_size": 2.1, "mean_absolute_difference_in_changes_between_members_as_percent_of_their_mean_size": 13.8}, "LAK against r²SCAN": {"on_each_member's_sign": {"agree": 3, "disagree": 0}, "on_each_pair's_order": {"agree": 3, "disagree": 0}, "mean_difference": 0.003, "mean_absolute_difference_as_percent_of_the_mean_size": 0.8, "mean_absolute_difference_in_changes_between_members_as_percent_of_their_mean_size": 4.3}, "HSE06 against r²SCAN": {"on_each_member's_sign": {"agree": 2, "disagree": 0}, "on_each_pair's_order": {"agree": 1, "disagree": 0}, "mean_difference": -0.0285, "mean_absolute_difference_as_percent_of_the_mean_size": 6.6, "mean_absolute_difference_in_changes_between_members_as_percent_of_their_mean_size": 19.7}}}, {"quantity": "the electrons' optical mass over that of the undoped host's rigid bands with as many, less one, in %", "methods_and_checks": ["Plane-wave PAW calculations in VASP 6.6.1 (our patched build) of ordered supercells with the undoped lattice, on r²SCAN's structures (with rVV10 in a layered host), with no spin–orbit coupling. Our own script unfolds their bands onto the host's. Between two shapes of cell, for 120 donors and acceptors in r²SCAN, the dopant's effect on the Fermi level differed by a median of 0.006 eV (2% of its depth), and for one in ten by over 0.04 eV (9%). Its effect on the mass differed by under 4% of the mass for nine in ten."], "members": [{"member": "1.04% of the O sites (4.8×10²⁰ cm⁻³)", "r²SCAN": 0.0, "TASK": 0.0, "LAK": 0.0}, {"member": "2.08% of the O sites (9.5×10²⁰ cm⁻³)", "HSE06": -1.0, "r²SCAN": 1.0, "TASK": 0.0, "LAK": 1.0}, {"member": "4.17% of the O sites (1.9×10²¹ cm⁻³)", "HSE06": -2.0, "r²SCAN": 1.0, "TASK": 1.0, "LAK": 1.0}], "agreement": {"margin": 8.0, "all methods": {"on_each_member's_sign": {"agree": 0, "disagree": 0, "too_close_to_tell": 3}, "on_each_pair's_order": {"agree": 0, "disagree": 0, "too_close_to_tell": 3}}, "TASK against r²SCAN": {"on_each_member's_sign": {"agree": 0, "disagree": 0, "too_close_to_tell": 3}, "on_each_pair's_order": {"agree": 0, "disagree": 0, "too_close_to_tell": 3}, "mean_difference": -0.333, "mean_absolute_difference_as_percent_of_the_mean_size": null, "mean_absolute_difference_in_changes_between_members_as_percent_of_their_mean_size": null}, "LAK against r²SCAN": {"on_each_member's_sign": {"agree": 0, "disagree": 0, "too_close_to_tell": 3}, "on_each_pair's_order": {"agree": 0, "disagree": 0, "too_close_to_tell": 3}, "mean_difference": 0.0, "mean_absolute_difference_as_percent_of_the_mean_size": null, "mean_absolute_difference_in_changes_between_members_as_percent_of_their_mean_size": null}, "HSE06 against r²SCAN": {"on_each_member's_sign": {"agree": 0, "disagree": 0, "too_close_to_tell": 2}, "on_each_pair's_order": {"agree": 0, "disagree": 0, "too_close_to_tell": 1}, "mean_difference": -2.5, "mean_absolute_difference_as_percent_of_the_mean_size": null, "mean_absolute_difference_in_changes_between_members_as_percent_of_their_mean_size": null}}}, {"quantity": "the rise of the vertical absorption edge with electrons, at the undoped lattice, in eV", "methods_and_checks": ["Plane-wave PAW calculations in VASP 6.6.1 (our patched build) of ordered supercells with the undoped lattice, on r²SCAN's structures (with rVV10 in a layered host), with no spin–orbit coupling. Our own script unfolds their bands onto the host's. None of these functionals has the carriers' dynamical screening, which narrows a real doped crystal's gap, and only the hybrid has part of their exchange. The rise of the absorption edge, or of the Fermi level over the valence edge, missed our check: for 10 donors in oxides and GaN, HSE06's was always above the measured one, by a median of 0.24 eV, or 82%, and the meta-GGAs' by 0.23 to 0.29 eV. It had the right order in 39 of the 41 pairs of one lab's samples that differ by over 0.05 eV."], "members": [{"member": "1.04% of the O sites (4.8×10²⁰ cm⁻³)", "r²SCAN": 0.852, "TASK": 0.745, "LAK": 0.828}, {"member": "2.08% of the O sites (9.5×10²⁰ cm⁻³)", "HSE06": 1.154, "r²SCAN": 1.228, "TASK": 1.09, "LAK": 1.207}, {"member": "4.17% of the O sites (1.9×10²¹ cm⁻³)", "HSE06": 1.639, "r²SCAN": 1.732, "TASK": 1.562, "LAK": 1.722}], "agreement": {"margin": 0.03, "all methods": {"on_each_member's_sign": {"agree": 3, "disagree": 0}, "on_each_pair's_order": {"agree": 3, "disagree": 0}}, "TASK against r²SCAN": {"on_each_member's_sign": {"agree": 3, "disagree": 0}, "on_each_pair's_order": {"agree": 3, "disagree": 0}, "mean_difference": -0.138, "mean_absolute_difference_as_percent_of_the_mean_size": 10.9, "mean_absolute_difference_in_changes_between_members_as_percent_of_their_mean_size": 7.2}, "LAK against r²SCAN": {"on_each_member's_sign": {"agree": 3, "disagree": 0}, "on_each_pair's_order": {"agree": 3, "disagree": 0}, "mean_difference": -0.0183, "mean_absolute_difference_as_percent_of_the_mean_size": 1.4, "mean_absolute_difference_in_changes_between_members_as_percent_of_their_mean_size": 1.6}, "HSE06 against r²SCAN": {"on_each_member's_sign": {"agree": 2, "disagree": 0}, "on_each_pair's_order": {"agree": 1, "disagree": 0}, "mean_difference": -0.0835, "mean_absolute_difference_as_percent_of_the_mean_size": 5.6, "mean_absolute_difference_in_changes_between_members_as_percent_of_their_mean_size": 3.8}}}, {"quantity": "the lattice's mean linear strain over the dopants' density, in Å³", "methods_and_checks": ["r²SCAN in VASP 6.6.1 (our patched build): the stress of an ordered supercell, relaxed at the undoped lattice, over the host's stiffness. Against measured lattices, for 17 dopants in Si, Ge, diamond, GaAs, GaSb and two oxides, the median error in the strain over the dopants' density was 0.25 Å³, or 9%, with every sign right, which passed our check. In those oxides, Nb's in SrTiO₃ was 1% too large, and Sn's in In₂O₃ 37% too small. It has no layered host."], "members": [{"member": "1.04% of the O sites (4.8×10²⁰ cm⁻³)", "r²SCAN": 7.14}, {"member": "2.08% of the O sites (9.5×10²⁰ cm⁻³)", "r²SCAN": 7.14}, {"member": "4.17% of the O sites (1.9×10²¹ cm⁻³)", "r²SCAN": 7.21}]}]}